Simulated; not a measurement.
{"formula": "CrCoP2", "space_group": "P2_1/m", "property": "orbital make-up of the electronic states", "method": {"name": "r²SCAN, with Löwdin's projections of the states", "program": "our DFT code", "known_error": "In our tests on 61 crystals, our DFT code and VASP agreed within 0.05 eV on a centre and 1 point on a share nine times in ten, but another choice of orbitals often changes a share by 10 to 60% of itself, and typically moves a centre by 0.1 eV, or by 0.3 for an early metal's d and 0.7 for a metal's p."}, "notes": ["Our DFT code projects the states on free atoms' orbitals, made orthogonal by Löwdin's method, and our own script averages over energy, so counts and shares are approximate.", "A shell's centre is the mean energy of the middle 80% of its filled states, over all its element's atoms, and its marks are the means around their 10% and 90% points. Its count includes its share of the bonds, so a formally empty shell has one too.", "Energies are from the Fermi level, and states are counted down to −12 eV, or −17 for Cr 3d and P 3p. A shell may have gaps between its marks, so its centre is a mean and needn't be a level. Weight in a distant band can pull a mark far out, and the centre too.", "Densities of states are of both spins, and are converged to about 5%, except beside narrow peaks and in dips. Those at the Fermi level are averaged over about 0.1 eV, so beside a steep edge they take in its tail.", "The rest of the states lies in shells that aren't named, such as most elements' outer s, or in no orbital, as between the atoms. Most metals' empty p shells aren't projected on, so their neighbours' counts and shares take in part of that weight.", "The remaining notes are on the crystal's structure and ground state.", "r²SCAN puts the magnetic metals Cr, Fe and Co too low in energy beside many of their compounds, so one that has been made can seem unstable, most of all where that element is among its competing phases.", "r²SCAN can give a metal moments that are too large, or that the real one lacks, and can choose the wrong order."], "caution": "The crystal's structure or ground state is in some doubt; see the notes after the results.", "values": {"filled_shells": {"Cr 3d": {"electrons_per_atom": 5.1, "centre_eV": -2.55, "lower_mark_eV": -6.0, "upper_mark_eV": -0.7}, "Co 3d": {"electrons_per_atom": 7.9, "centre_eV": -2.53, "lower_mark_eV": -5.0, "upper_mark_eV": -0.9}, "P 3p": {"electrons_per_atom": 3.7, "centre_eV": -4.48, "lower_mark_eV": -7.2, "upper_mark_eV": -1.7}}, "states_at_the_fermi_level_per_eV_per_atom": 0.54, "mean_states_per_eV_per_atom_in_ranges_from_the_fermi_level": {"−1.5 to 0 eV": 0.68, "−0.3 to 0 eV": 0.59, "0 to 0.3 eV": 0.38, "0 to 1.5 eV": 0.51}, "shares_at_the_fermi_level_percent": {"Co 3d": 37, "Cr 3d": 31, "P 3p": 24, "the rest": 8}, "states_at_the_fermi_level_per_eV_per_atom_of_its_element": {"Cr 3d": 0.67, "Co 3d": 0.8, "P 3p": 0.26}}, "structure": {"cell": {"a": 5.099, "b": 3.435, "c": 5.904, "beta": 89.89}, "sites": [["Cr", "2e", 0.002, 0.25, 0.219], ["Co", "2e", 0.5046, 0.25, 0.2636], ["P", "2e", 0.2489, 0.25, 0.5827], ["P", "2e", 0.6944, 0.25, 0.9144]], "relaxed_in": "r²SCAN", "starting_structure": "a calculated one from the Open Quantum Materials Database"}, "ground_state": {"method": "r²SCAN", "program": "our DFT code", "energy_above_hull_meV_per_atom": 58, "magnetic_order": "antiferromagnetic"}, "notes_on_the_results": {"notes": ["Within 1.5 eV of the Fermi level the density of states, per eV and atom and averaged over about 0.1 eV, is highest (1.42) at the lower end of that range. Within 1.5 eV of the Fermi level it is lowest (0.32) at −0.35 eV.", "The remaining notes are on the crystal's structure and ground state.", "Another structure of this formula, one built by analogy with a form of MnCoP₂, in space group Pmc2_1, lies 25 meV per atom below the crystal."]}, "run_times": {"this_property": ["Our DFT code, r²SCAN single point with density of states (16 atoms, 210 k-points, 1,482-point k-mesh for the density of states, spin-polarised): 80 s on 16 vCPUs (Intel Xeon)."]}}